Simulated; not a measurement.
{"title": "A matched pair for the selective deposition of Mo: MoCl₅, with toluidine as the inhibitor, on Mo(110) and on Si₃N₄", "precursor": "MoCl₅ [molybdenum pentachloride]", "inhibitor": "toluidine [p-toluidine]", "series": ["Selective deposition: MoCl₅ [molybdenum pentachloride], after each inhibitor, on two surfaces. The first is bare Mo(110), and the second is amorphous Si₃N₄ with 4.3 NH₂ and 4.3 NH per nm²"], "method": "Plane-wave PAW DFT, on periodic slabs. Learned potentials quenched any glass and proposed the poses and paths, and r²SCAN+rVV10 refined the lowest, so it gives the structures, bond lengths and charges. The other functionals' energies are single points on those structures, with hybrids only where the slab has a gap. A lower pose or path may exist, and only a few sorts of first reaction were searched. On a layer those were up to three sorts at what is left of the surface, and one attack on the inhibitor.", "known_errors": "Such calculations failed our test of whether they predict a measured selectivity. A kinetic rule, which we fixed beforehand, turned their energies into a call of growth on one surface, on the other, or with no selectivity. It was right for 22 of 50 published cases (44%), where always saying “no selectivity” is right for 25. Of the 25 selective cases it got 6 and had 3 backwards, and it called 9 of the other 25 selective. Where all the functionals agreed it was right for 19 of 38. On 24 further cases it got 11, as does that same guess. This tests the slabs, the energies and that rule together, and says nothing of any one energy's accuracy. The simpler comparisons of rates that are given here weren't tested themselves, and neither they nor the methods' agreement should be read as a forecast of whether or where a film grows. Each surface is one small, ideal patch, which is taken to stay as it is. A rate is that of the most reactive site that was found, however scarce, so a face with few such sites can seem as reactive as one with many. Steps, grain boundaries, dirt, later reactions, the precursor's decomposition in the gas and the growth of nuclei are left out, so a ratio of first steps' rates isn't a film's selectivity. This method's transition states missed our check against measurements: r²SCAN+rVV10 put 18 of 19, mostly of small molecules on silicon and metals, lower against the gas than experiments do, and was off by 0.38 eV on average (76% of their mean size, or 3.7 decades in a rate at 250 °C), and rev-vdW-DF2 by 0.30 eV (59%). A second check judged r²SCAN+rVV10's mean errors by pass marks that we fixed beforehand. Its measurements are mostly of small molecules, and its desorptions mostly of weakly bound ones, near 200 K. The 55 free-energy barriers to desorption from metals were 22% off, mostly too high, which passes, but is no better than guessing one value for all (rev-vdW-DF2 was 30% off, mostly too low, and misses). Without Au and Ag r²SCAN+rVV10's error is 32%, which would miss. The 31 on bare oxides and graphite were 18% off, which passes (rev-vdW-DF2 was 29% off, and misses). The 20 prefactors of desorption were 1.5 decades off, mostly too high, which only just passes, but is no better than guessing one value for all. The 16 free-energy barriers to a first reaction on metals were 26% off, mostly too low, which misses (rev-vdW-DF2 was 26% off, mostly too low, and misses). The 14 free-energy barriers to a layer's decomposition on metals were 51% off, mostly too high, which misses, and is no better than guessing one value for all (rev-vdW-DF2 was 50% off, and misses). The worst was four times too high, in a perfect layer that left its fragments no free site, and 3 more layers gave no value. The 10 chances that a precursor reacts at a collision were 4.2 decades off, too high in 8, which misses, and is no better than guessing one value for all (rev-vdW-DF2 was 4.0 decades off, too high in 8, and misses). About half of those references are our estimates from the dose that saturates a face, whereas the calculation is for its best site. The 12 chances that H₂ or CH₄ reacts at a collision with a metal were 1.6 decades off, too high in 12, which passes (rev-vdW-DF2 was 1.0 decades off, too high in 10, and passes). The 43 full layers' densities were 27% off, which misses. On metals the outcome was right for 42 of 43 molecules that react on heating, and 18 of 27 that leave whole, which misses. Another 5 of its slowest cases hadn't ended. No rate was checked for a precursor of Mo, Ru or Hf, on a native oxide, or for any precursor on a layer. The Si₃N₄ slab isn't in its lowest form. The values here count from the slab as it was prepared, unless they say otherwise.", "definitions": "Energies are electronic ones, in eV, with no zero-point term. A binding energy, a top and a reaction energy count from the surface and the molecule apart, and are negative where they lie lower. A reaction's top is its highest saddle, or what stands in for one, and its products may lie higher still. Its barrier is that top above the whole molecule's bound state, as it's given. No barrier was searched between that state and the gas or a path's start, so the desorption barrier is taken as the binding's size. A reaction's values are those of the site where its path was followed, and its product may lie lower at another. A table of the fastest reaction's rates takes each method's own fastest at each temperature. But on a layer each reaction's way in from the gas was followed too, and gives the top where it's the harder step. A star marks what is bound to the surface, and ·H a molecule or ligand that has taken up a hydrogen.", "rates": {"about": "Rates are by transition-state theory, from each named method's energies on r²SCAN+rVV10's structures, with a value for each temperature. The spread is the range of the methods' logarithms. rev-vdW-DF2 and optB88-vdW are close kin, so their agreement shows little. Gases are ideal, with their translation, rigid rotation, symmetry number and spin. Calculated vibrations are r²SCAN+rVV10's harmonic ones, of the whole molecule and of the surface's light atoms that it engages. A small imaginary one counts as real, and any under 50 cm⁻¹ is raised to that. Vibrations from the clean face are r²SCAN+rVV10's harmonic ones for the same sort of state without the inhibitor, so they leave out any entropy that crowding takes. Estimated vibrations come from a rule of ours, which turns a gas's rigid motions into soft vibrations and is fitted to calculated ones, so their prefactors are only typical ones. On 919 calculated states, most of them outside that fit, it misses the free energy's thermal part by 12% on average (about 13-fold in a rate at 280 °C), and by far more with bulky ligands, so it's shifted to match a like calculated state where there is one. Every site is taken to cover 0.2 nm², to match the calculated one, to ignore its neighbours and to trap each molecule that strikes it while it's empty. Desorption follows from that by detailed balance. “At once” marks a constant over kT/h, about 10¹³ s⁻¹, where this theory fails and no spread is given. A reaction's rate is how fast an unreacted site is converted for good, if that were its only reaction. A product can fall back until its by-product leaves, or until a further step uses it up, which is assumed to take a second. Only the time that a site spends unreacted is counted, so a rate can exceed that step's. A reaction with no barrier, whose product lies below the bound molecule, is taken straight from the gas, with no wait as that molecule, so its rate is an upper limit. An H atom that splits off an arriving molecule on a metal is assumed not to return. The rate includes the wait for a molecule, so it can't exceed the collisions, and methods that all reach that limit may still differ on the barrier. Tunnelling, other conformers and a weakly bound molecule's free gliding are left out, so the spread isn't the whole error. These are single steps on an ideal face, and not rates of growth.", "celsius": [250, 400, 550], "pressures_Pa": {"inhibitor": 100}}, "surfaces": {"Mo(110)": {"is": "bare Mo(110)", "work_function_eV": {"r²SCAN+rVV10": 4.74}}, "Si₃N₄": {"is": "amorphous Si₃N₄ with 4.3 NH₂ and 4.3 NH per nm²", "note": "This is one patch of 1.2 nm² of one glass, whose sites differ from each other and from other patches'. Its top has tetrahedra that share an edge, which may be unusually reactive.", "slab's_band_edges_from_the_vacuum_eV": {"r²SCAN+rVV10": {"highest_filled": -4.53, "lowest_empty": -0.76}, "HSE06-D3(BJ)": {"highest_filled": -5.15, "lowest_empty": -0.75}}}}, "precursor_on_the_clean_surfaces": {"Mo(110)": {"cell": "1.12 nm², 64 atoms before the gas, 3×3 k-points and 510 eV", "doubts": ["Some of these results are doubtful; see the notes after them."], "whole_molecule": {"held_by": "4 bonds between its Mo and the face's Mo and 8 bonds between its Cl and the face's Mo", "shortest_distances_Å": {"its Mo to the face's Mo": 2.58, "its Cl to the face's Mo": 2.41}, "its_most_stretched_bond": "Mo–Cl, by 16%", "bader_charge_of_the_bound_molecule_e": -1.8, "binding_energy_eV": {"r²SCAN+rVV10": -6.78, "rev-vdW-DF2": -6.31, "optB88-vdW": -6.23, "spread": "0.55 eV (8%)"}, "vibrations": "calculated", "desorption": {"log10_prefactor_per_second_at_400_C": 17.4, "log10_rate_constant_per_second": {"r²SCAN+rVV10": [-46.6, -32.3, -23.3], "rev-vdW-DF2": [-42.0, -28.8, -20.4], "optB88-vdW": [-41.3, -28.2, -19.9], "spread": [5.3, 4.1, 3.4]}}}, "fastest_reaction_by_r²SCAN+rVV10_at_400_C": {"equation": "MoCl₅ → MoCl₄* + Cl*", "doubts": ["Some of these results are doubtful; see the notes after them."], "sort": "scission of its Mo–Cl bond", "bader_charge_of_the_gas's_atoms_at_its_end_e": -2.19, "reaction_energy_eV": {"r²SCAN+rVV10": -7.56, "rev-vdW-DF2": -6.98, "optB88-vdW": -6.85, "spread": "0.71 eV (9%)"}, "vibrations": "calculated", "notes_on_the_results": {"doubts": ["No barrier was found on the path to its product, so its rate is an upper limit."]}}, "notes_on_the_results": {"doubts": ["The search for poses also met a reacted state (MoCl₅ → MoCl₃* + Cl* + Cl*) at about -7.7 eV in r²SCAN+rVV10, below the bound molecule and every product on the surface that is given. No path to it is given, so the molecule may be held more firmly than these values and rates suggest."]}}, "Si₃N₄": {"cell": "1.16 nm², 105 atoms before the gas, 1×1 k-points and 510 eV", "doubts": ["Some of these results are doubtful; see the notes after them."], "whole_molecule": {"held_by": "1 bond between its Mo and the face's N and 2 hydrogen bonds between its Cl and the face's H", "shortest_distances_Å": {"its Mo to the face's N": 1.88, "its Cl to the face's H": 2.08}, "its_most_stretched_bond": "Mo–Cl, by 10%", "bader_charge_of_the_bound_molecule_e": -0.68, "binding_energy_eV": {"r²SCAN+rVV10": -2.49, "rev-vdW-DF2": -2.27, "optB88-vdW": -2.47, "HSE06-D3(BJ)": -2.83, "spread": "0.56 eV (22%)"}, "vibrations": "calculated", "desorption": {"log10_prefactor_per_second_at_400_C": 18.3, "log10_rate_constant_per_second": {"r²SCAN+rVV10": [-4.3, 0.8, 3.9], "rev-vdW-DF2": [-2.2, 2.4, 5.2], "optB88-vdW": [-4.1, 0.9, 4.1], "HSE06-D3(BJ)": [-7.5, -1.8, 1.9], "spread": [5.3, 4.2, 3.3]}}}, "fastest_reaction_by_r²SCAN+rVV10_at_400_C": {"equation": "N–H* + MoCl₅ → N–MoCl₄* + HCl", "sort": "exchange of its Cl with the face's N–H", "lengths_at_its_top_Å": {"N–H, parting": 3.25, "Mo–Cl, parting": 3.53, "Mo–N, forming": 1.92}, "vibrations": "calculated", "log10_prefactor_per_second_at_400_C": 12.4, "notes_on_the_results": {"doubts": ["At its path's end the HCl has given its proton to another atom, so its desorption energy includes its forming again."]}}, "other_reactions": [{"equation": "MoCl₅ → MoCl₅*, with new covalent bonds", "r²SCAN+rVV10": {"reaction_energy_eV": -1.59}, "notes_on_the_results": {"doubts": ["At 400 °C its product mostly falls back."]}}], "notes_on_the_results": {"doubts": ["One of the face's protons moved to, or well towards, another atom under the bound molecule. The binding includes that, and no barrier to it was searched for."]}}}, "inhibitor_on_the_clean_surfaces": {"Mo(110)": {"cell": "1.12 nm², 64 atoms before the gas, 3×3 k-points and 510 eV", "whole_molecule": {"held_by": "10 bonds between its C and the face's Mo and 1 bond between its N and the face's Mo", "shortest_distances_Å": {"its C to the face's Mo": 2.19, "its N to the face's Mo": 2.3}, "its_most_stretched_bond": "C–C, by 6%", "bader_charge_of_the_bound_molecule_e": -1.03, "binding_energy_eV": {"r²SCAN+rVV10": -3.55, "rev-vdW-DF2": -3.23, "optB88-vdW": -3.02, "spread": "0.53 eV (15%)"}, "vibrations": "calculated", "desorption": {"log10_prefactor_per_second_at_400_C": 19.7, "log10_rate_constant_per_second": {"r²SCAN+rVV10": [-14.3, -6.7, -1.9], "rev-vdW-DF2": [-11.2, -4.3, 0.0], "optB88-vdW": [-9.2, -2.7, 1.3], "spread": [5.1, 4.0]}}}, "fastest_reaction_by_r²SCAN+rVV10_at_400_C": {"equation": "toluidine → C₇H₈N* + H*, by C–H scission", "doubts": ["Some of these results are doubtful; see the notes after them."], "sort": "scission of one of its C–H bonds", "lengths_at_its_top_Å": {"C–H, parting": 1.42}, "bader_charge_of_the_gas's_atoms_at_its_end_e": -1.83, "barrier_eV": {"r²SCAN+rVV10": 0.46, "rev-vdW-DF2": 0.51, "optB88-vdW": 0.59, "spread": "0.13 eV (28%)"}, "top_eV": {"r²SCAN+rVV10": -3.1, "rev-vdW-DF2": -2.73, "optB88-vdW": -2.43, "spread": "0.67 eV (22%)"}, "vibrations": "calculated", "log10_prefactor_per_second_at_400_C": 12.7, "notes_on_the_results": {"doubts": ["Its reaction energy is that of a lower form of the product, to which no way was calculated."]}}, "log10_rate_of_the_fastest_reaction_per_site_per_second": {"r²SCAN+rVV10": [5.3, 5.3, 5.2], "rev-vdW-DF2": [5.3, 5.3, 5.2], "optB88-vdW": [5.3, 5.3, 5.2], "spread": [0.0, 0.0, 0.0]}, "other_reactions": [{"equation": "toluidine → C₇H₈N* + H*, by N–H scission", "doubts": ["Some of these results are doubtful; see the notes after them."], "r²SCAN+rVV10": {"top_eV": -2.66}, "notes_on_the_results": {"doubts": ["Its reaction energy is that of a lower form of the product, to which no way was calculated."]}}]}, "Si₃N₄": {"cell": "1.16 nm², 105 atoms before the gas, 1×1 k-points and 510 eV", "whole_molecule": {"held_by": "2 hydrogen bonds between its H and the face's N and 1 hydrogen bond between its N and the face's H", "shortest_distances_Å": {"its H to the face's N": 2.07, "its N to the face's H": 2.17}, "bader_charge_of_the_bound_molecule_e": -0.02, "binding_energy_eV": {"r²SCAN+rVV10": -0.91, "rev-vdW-DF2": -0.83, "optB88-vdW": -0.99, "HSE06-D3(BJ)": -1.0, "ωB97M-V": -0.95, "spread": "0.17 eV (19%)"}, "vibrations": "calculated", "desorption": {"log10_prefactor_per_second_at_400_C": 17.8, "log10_rate_constant_per_second": {"r²SCAN+rVV10": [10.3, 12.0, 13.0], "rev-vdW-DF2": [11.1, 12.6, "at once"], "optB88-vdW": [9.6, 11.4, 12.5], "HSE06-D3(BJ)": [9.5, 11.3, 12.5], "ωB97M-V": [9.9, 11.7, 12.8], "spread": [1.3, null]}}}, "fastest_reaction_by_r²SCAN+rVV10_at_400_C": {"equation": "toluidine → C₇H₈N* + H*, by N–H scission, opening one of the face's Si–N bonds", "sort": "scission of its N–H bond", "lengths_at_its_top_Å": {"N–H, parting": 1.03, "N–Si, parting": 2.64, "H–N, forming": 2.03, "N–Si, forming": 1.96}, "barrier_eV": {"r²SCAN+rVV10": 1.54, "rev-vdW-DF2": 1.48, "optB88-vdW": 1.55, "HSE06-D3(BJ)": 1.58, "ωB97M-V": 1.61, "spread": "0.13 eV (8%)"}, "top_eV": {"r²SCAN+rVV10": 0.62, "rev-vdW-DF2": 0.65, "optB88-vdW": 0.56, "HSE06-D3(BJ)": 0.57, "ωB97M-V": 0.66, "spread": "0.10 eV (16%)"}, "vibrations": "calculated", "log10_prefactor_per_second_at_400_C": 12.0}, "log10_rate_of_the_fastest_reaction_per_site_per_second": {"r²SCAN+rVV10": [-7.6, -6.1, -5.9], "rev-vdW-DF2": [-7.9, -6.3, -6.6], "optB88-vdW": [-7.0, -5.6, -5.8], "HSE06-D3(BJ)": [-7.1, -5.7, -5.5], "ωB97M-V": [-7.9, -6.3, -5.8], "spread": [0.9, 0.7, 1.1]}, "other_reactions": [{"equation": "NH₂* + toluidine → C₇H₈N* + NH₃", "doubts": ["Some of these results are doubtful; see the notes after them."], "r²SCAN+rVV10": {"top_eV": 0.92, "reaction_energy_with_the_by_product_in_the_gas_eV": -0.28}, "notes_on_the_results": {"doubts": ["On its path the molecule comes near its periodic image, so the values include that contact."]}}]}}, "inhibitor_layers": {"Mo(110)": {"form": "a layer of C₇H₈N from toluidine, held by C–Mo and N–Mo bonds (toluidine → C₇H₈N* + ½ H₂)", "molecules_in_the_cell": 3, "molecules_per_nm2": 2.0, "height_Å": 3.0, "bonds_to_the_face": {"C–Mo": {"for_each_molecule": 11.0, "mean_Å": 2.43}, "N–Mo": {"for_each_molecule": 1.0, "mean_Å": 2.27}}, "share_of_the_face_hidden_from_above": 0.86, "widest_opening_with_one_missing_Å": 5.0, "energy_of_adding_the_first_eV": {"r²SCAN+rVV10": -3.72, "rev-vdW-DF2": -3.39, "optB88-vdW": -3.1, "spread": "0.62 eV (17%)"}}, "Si₃N₄": {"no_layer": "No layer was built, since by r²SCAN+rVV10 the whole molecule leaves within a second even at 100 °C, and no reaction that was found would leave a lasting product within an hour at 1 kPa and up to 400 °C."}}, "precursor_on_a_full_layer": {"Mo(110)": {"cell": "1.54 nm², with 136 atoms in the slab and its layer, 2×2 k-points and a cutoff of 510 eV", "doubts": ["Some of these results are doubtful; see the notes after them."], "not_searched": ["No further reaction was searched, since in the learned potential the precursor reacts freely with the face itself."], "whole_molecule": {"held_by": "the charge that it has traded with the surface, with hydrogen bonding of its Cl to an inhibitor's H", "shortest_distances_Å": {"its Cl to an inhibitor's H": 2.23}, "height_of_its_Mo_above_the_undisturbed_layer's_highest_heavy_atom_Å": 3.1, "bader_charge_of_the_bound_molecule_e": -1.06, "binding_energy_eV": {"r²SCAN+rVV10": -3.11, "rev-vdW-DF2": -2.57, "optB88-vdW": -2.83, "spread": "0.54 eV (17%)"}, "vibrations": "estimated", "desorption": {"log10_prefactor_per_second_at_400_C": 16.8, "log10_rate_constant_per_second": {"r²SCAN+rVV10": [-11.7, -5.3, -1.3], "rev-vdW-DF2": [-6.5, -1.3, 2.0], "optB88-vdW": [-9.1, -3.3, 0.4], "spread": [5.2, 4.0, 3.3]}}}, "fastest_reaction_by_r²SCAN+rVV10_at_400_C": {"equation": "MoCl₅ → its products* (Mo–Cl parted)", "doubts": ["Some of these results are doubtful; see the notes after them."], "sort": "the reaction of a pose as DFT relaxed it", "vibrations": "estimated", "notes_on_the_results": {"doubts": ["No barrier was found on the path to its product, so its rate is an upper limit.", "That nothing hinders its way from the gas is the learned potential's finding alone.", "The search moved inhibitors by up to 2.1 Å across the face, and the energies include that. No barrier to those moves was calculated, so the layer may block more than this shows."]}}, "log10_rate_of_the_fastest_reaction_per_site_per_second": {"r²SCAN+rVV10": [4.1, 4.1, 4.0], "rev-vdW-DF2": [4.1, 4.1, 2.5], "optB88-vdW": [4.1, 4.1, 3.3], "spread": [0.0, 0.0]}, "other_reactions": [{"equation": "MoCl₅ → MoCl₄* + Cl*", "doubts": ["Some of these results are doubtful; see the notes after them."], "notes_on_the_results": {"doubts": ["It rises to its products, with no saddle.", "At 400 °C its product mostly falls back.", "The search moved inhibitors by up to 2.0 Å across the face, and the energies include that. No barrier to those moves was calculated, so the layer may block more than this shows."]}}], "notes_on_the_results": {"doubts": ["The bound precursor is partly or wholly an ion, with no bond to the face or the layer. Such ions repel, so this binding holds only for about one to a cell, and doesn't show that they would fill the sites. No hybrid checked that transfer of charge, which semilocal functionals tend to overstate."]}}}, "precursor_on_a_layer_with_one_molecule_missing": {"Mo(110)": {"cell": "1.54 nm², with 120 atoms in the slab and its layer, 2×2 k-points and a cutoff of 510 eV", "not_searched": ["No further reaction was searched, since in the learned potential the precursor reacts freely with the face itself."], "whole_molecule": {"held_by": "bonding of its Mo to the face's Mo and bonding of its Cl to the face's Mo", "shortest_distances_Å": {"its Cl to the face's Mo": 2.5, "its Mo to the face's Mo": 2.58}, "height_of_its_Mo_above_the_undisturbed_layer's_highest_heavy_atom_Å": 0.1, "bader_charge_of_the_bound_molecule_e": -1.91, "binding_energy_eV": {"r²SCAN+rVV10": -5.73, "rev-vdW-DF2": -5.12, "optB88-vdW": -5.16, "spread": "0.61 eV (11%)"}, "vibrations": "estimated", "desorption": {"log10_prefactor_per_second_at_400_C": 18.1, "log10_rate_constant_per_second": {"r²SCAN+rVV10": [-35.8, -23.8, -16.2], "rev-vdW-DF2": [-29.9, -19.2, -12.4], "optB88-vdW": [-30.3, -19.5, -12.7], "spread": [5.9, 4.6, 3.8]}}}, "fastest_reaction_by_r²SCAN+rVV10_at_400_C": {"equation": "MoCl₅ → MoCl₄* + Cl*, where the product has changes beyond this equation (2 more Cl parted from the Mo)", "doubts": ["Some of these results are doubtful; see the notes after them."], "sort": "scission of its Mo–Cl bond", "reaction_energy_eV": {"r²SCAN+rVV10": -7.66, "rev-vdW-DF2": -7.21, "optB88-vdW": -7.24, "spread": "0.45 eV (6%)"}, "vibrations": "from the clean face and estimated", "notes_on_the_results": {"doubts": ["No barrier was found on the path to its product, so its rate is an upper limit.", "That nothing hinders its way from the gas is the learned potential's finding alone.", "Other bonds changed too, or an inhibitor was pushed up, and the energies include that."]}}, "log10_rate_of_the_fastest_reaction_per_site_per_second": {"r²SCAN+rVV10": [4.1, 4.1, 4.0], "rev-vdW-DF2": [4.1, 4.1, 4.0], "optB88-vdW": [4.1, 4.1, 4.0], "spread": [0.0, 0.0, 0.0]}, "other_reactions": [{"equation": "MoCl₅ → its products* (Mo–Cl parted)", "doubts": ["Some of these results are doubtful; see the notes after them."], "r²SCAN+rVV10": {"reaction_energy_eV": -7.66}, "notes_on_the_results": {"doubts": ["No barrier was found.", "That nothing hinders its way from the gas is the learned potential's finding alone."]}}]}}, "comparison": {"about": "These are calculated steps on ideal slabs, and no forecast of whether or where a film grows, even where the methods agree. A rule that we built on such steps called 22 of 50 published cases of selective deposition rightly (44%), where always saying “no selectivity” gets 25. What follows comes from the same states as the rates above. The precursor's uptake is how often an empty site gains it for at least a second. Where the bound molecule stays that long, every collision is assumed to count, less any that a calculated saddle before that state turns back. Otherwise it's the collisions times the chance of its likeliest reaction that leaves its central atom there. It has a range where a product can fall back or carry that atom off, or where the whole molecule, if it ignored its neighbours, would fill most sites but leaves within a second, as the further step that uses that state up takes a second or no time. Where r²SCAN+rVV10 has a by-product leave within that second, its calculated exit is the further step, and gives no range. By our own criterion the inhibitor stays where a lone molecule takes the layer's form within 100 s at 100 Pa, and then can't return to the gas within a second. A form that loses an H to a metal, or an acidic one to a bare metallic nitride's N or a metal's adsorbed O (whose hop to the metal is assumed), stays instead unless it's over 0.2 eV uphill in free energy, with that H adsorbed or gone as H₂ at 0.1 Pa, and always where we lack the H's energy. The layer is then taken to be complete, unless heat removes one of its molecules, or takes one over the top of a scission on a metal (other than a β hydrogen's), within a second, which may only thin it, and the precursor then has no rate. Nor has it where a form that wouldn't last crosses such a top, or loses one of two fragments other than H, sooner than it returns to the gas. Otherwise, where no form stays the surface is taken to be clean, though a few molecules may still break there, and where only another form does, whose layer wasn't calculated, the precursor has no rate. A layer is full by our own cut-off on what a further molecule gains, and a missing molecule's site is as it was before the inhibitor came. Further bonds, cross-links and reactions of a molecule's leftover ligands are left out, and only a few sorts of loss were searched. A form that has given off a by-product is assumed not to return, though on a hydroxylated oxide it might, by taking a neighbouring OH's proton.", "the_inhibitor's_fate": {"Mo(110)": {"note": "These leave out its decomposition, which has no calculated rate.", "r²SCAN+rVV10": ["stays unless it decomposes", "stays unless it decomposes", "stays unless it decomposes"], "rev-vdW-DF2": ["stays unless it decomposes", "stays unless it decomposes", "stays unless it decomposes"], "optB88-vdW": ["stays unless it decomposes", "stays unless it decomposes", "stays unless it decomposes"]}, "Si₃N₄": {"r²SCAN+rVV10": ["reacts too slowly to stay", "reacts too slowly to stay", "reacts too slowly to stay"], "rev-vdW-DF2": ["reacts too slowly to stay", "reacts too slowly to stay", "reacts too slowly to stay"], "optB88-vdW": ["reacts too slowly to stay", "reacts too slowly to stay", "reacts too slowly to stay"], "HSE06-D3(BJ)": ["reacts too slowly to stay", "reacts too slowly to stay", "reacts too slowly to stay"], "ωB97M-V": ["reacts too slowly to stay", "reacts too slowly to stay", "reacts too slowly to stay"]}}, "log10_of_the_precursor's_uptake_on_Mo(110)_over_that_on_Si₃N₄": {"without the inhibitor": {"r²SCAN+rVV10": [0.0, 0.1, 0.5], "rev-vdW-DF2": [0.0, 0.5, "0.4 to 1.4"], "optB88-vdW": [0.0, 0.0]}}, "at_400_C": {"the inhibitor": "By r²SCAN+rVV10, on Mo(110) the inhibitor stays unless it decomposes, and on Si₃N₄ it reacts too slowly to stay. On Mo(110) no rate is given for the layer's loss by heat or H₂. The film's own surface is like Mo(110), so in this model further doses of the inhibitor would fare on the film as they do there.", "without the inhibitor": "By r²SCAN+rVV10, on Mo(110) the precursor binds by 6.8 eV and stays, and is assumed to be taken up at every collision, which is an upper limit, as any barrier on its way in is left out. On Si₃N₄ the precursor is taken up by reacting (N–H* + MoCl₅ → N–MoCl₄* + HCl), at about 10^4 s⁻¹. On Si₃N₄ that uptake is an empty site's, but most sites hold the whole molecule, and so react at about 10^2 s⁻¹. Its calculated uptake is within tenfold on the two by all 3 methods. It's over 1 s⁻¹ on both by all 3 methods."}}, "run_times": {"about": "Measured hours of all the calculations that this pair draws on, most of which other records share. A card is a GPU.", "programs": ["dft", "dft", "PET-MAD-S 1.6.0", "simple-dftd3 1.7"], "r²SCAN+rVV10": {"core_hours": 952.37}, "rev-vdW-DF2": {"core_hours": 73.35}, "optB88-vdW": {"core_hours": 95.86}, "HSE06-D3(BJ)": {"core_hours": 5.37, "card_hours": 0.06}, "ωB97M-V": {"core_hours": 28.07, "card_hours": 0.01}, "searches, and other runs": {"core_hours": 225.3, "card_hours": 0.15}}}